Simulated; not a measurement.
{"formula": "TiAuAl", "space_group": "P6_3/mmc", "property": "phonon-limited electrical resistivity", "method": {"name": "An attempt at harmonic phonons and their coupling to the electrons by linear response in r²SCAN, without spin–orbit coupling, and then at the Boltzmann equation, whose result our own script scales to the converged plasma energy", "program": "dft", "known_error": "In our tests it gave 0.35 to 1.6 times the measured resistivities of 37 compounds, and typically 0.85 times."}, "notes": ["The remaining notes are on the crystal's structure and ground state.", "r²SCAN can give a metal moments that are too large, or that the real one lacks, and can choose the wrong order."], "caution": "Some of these results are doubtful; see the notes after them.", "values": {"resistivity_300K_microohm_cm": null}, "structure": {"cell": {"a": 4.406, "c": 5.844}, "sites": [["Ti", "2a", 0, 0, 0], ["Au", "2c", "1/3", "2/3", 0.25], ["Al", "2d", "1/3", "2/3", 0.75]], "relaxed_in": "r²SCAN", "starting_structure": "a calculated one from the Materials Project"}, "ground_state": {"method": "r²SCAN", "program": "dft", "energy_above_hull_meV_per_atom": 0, "magnetic_order": "antiferromagnetic"}, "notes_on_the_results": {"notes": ["No value is given. The ground state has moments, which a run in PBEsol didn't keep, and this calculation is of the crystal without them.", "The run's numbers follow all the same. They may be far off.", "The DFT code relaxed the crystal again in r²SCAN, where its volume is 1.0% smaller. Linear response gave its harmonic phonons and their coupling to the electrons, on a mesh that stands for a supercell 12 Å wide. The electrons' smearing of 0.4 eV, with which the phonons were calculated, can hide a weak charge-density wave. For the sums over the Fermi surface, the phonons and their coupling were interpolated onto a much denser mesh.", "By the Boltzmann equation, phonons give a perfect crystal 58.0 μΩ cm at 300 K, as the inverse of its mean conductivity. It is 110 in the plane of a and b, and 29.9 along c.", "Carriers, in r²SCAN: a plasma energy of 4.09 eV, 1.17 states per eV per atom at the Fermi level, and a root mean square speed of 0.30 × 10⁶ m/s. The plasma energy is a root mean square over directions. It is 2.88 in the plane of a and b, and 5.79 along c. The density of states is averaged over much less than 0.1 eV, and a mean over that range differs from it.", "Scattering: λ = 0.80, and λ_tr = 0.89 with each collision counted by how much it turns the current. Half of λ_tr comes from phonons under 13.2 meV. The lifetime, by Drude's formula, is 5.05 fs.", "In μΩ cm, the resistivity is 1207 λ_tr over the square of the plasma energy in eV, times 0.96 for how fully 300 K excites the phonons, and times 0.94 for the rest: the current favours the states that scatter least, and the bands change within kT of the Fermi level. With only the temperature and the phonons' excitation changed, as in Ziman's formula, it rises by 0.360% per K at 300 K, and falls to 9.9 μΩ cm at 77 K, where that formula errs high. Half of the resistivity at 77 K comes from phonons under 9.9 meV.", "The mean free path, weighted by the current, is 2.32 nm. That is so short that a real crystal's resistivity would begin to saturate, below this value. A square wire 8 nm wide along c, the best of three directions at right angles, would have 32.5 μΩ cm, if its walls scatter every electron diffusely. Wires in other directions may differ: in our two tests on cubic metals, they gave up to 7% more in NiAl, and about twice as much in ReO₃.", "By Drude's formula, the resistivity is scaled from the plasma energy on the Fermi surface's mesh to the converged one. The mean free path isn't scaled, and its change with the mesh isn't given. With an eighth of the points on the mesh for the Fermi surface, the resistivity comes out 9% higher, and changes by up to 9% along single directions, and the wire's differs by 5%. That is usually mostly the coarser mesh's own error, and no error bar. The full mesh's density of states is within 3% of the converged one. The phonons' own mesh wasn't refined. At q = (0.5, 0, 0) and q = (0.5, 0, 0.5) in the reciprocal axes of the cell that is given, where a distortion would double the primitive cell, the phonons are merely interpolated, so an instability there could be missed.", "The Fermi level lies on a narrow peak, where the density of states is 47% above its mean over about 0.2 eV either way. The smeared phonons don't feel that peak, and scattering would wash it out, so λ may be too high. Spin fluctuations are left out, and if they are strong here they would add to the resistivity. Spin–orbit coupling is left out, which may matter with Au.", "The remaining notes are on the crystal's structure and ground state.", "A non-collinear magnetic order, of which none was calculated, is likely to be lower."]}, "run_times": {"this_property": ["r²SCAN single point, 2 runs (6 atoms): 6 s (100 k-points) and 9 s (1,089 k-points) on 4 vCPUs (AMD EPYC).", "r²SCAN relaxation (6 atoms, 567 k-points, 6 steps): 12 s on 4 vCPUs (AMD EPYC).", "r²SCAN DFPT electron–phonon coupling with its ground state, Boltzmann resistivity and Eliashberg equations (6 atoms, 486 k-points, 18-point q-mesh, 9,216-point fine k- and q-mesh): 28 min on 16 vCPUs (AMD EPYC).", "Together these used 7.4 vCPU-hours."]}}